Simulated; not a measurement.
{"formula": "CuAlTeSe", "space_group": "Cc", "property": "point defect", "of": {"defect": "N on Se's site"}, "method": {"name": "r²SCAN supercell at one k-point, searched from several starting structures in PBEsol, corrected for its size, and set against HSE06's band edges", "program": "VASP 6.6.1, with our DFT code for the band edges and the permittivity, and pydefect 0.10.1 for the correction", "known_error": "Twenty-four acceptors' levels were 0.26 eV from measured ones on average, and mostly too deep; formation energies were 0.5 eV off for Schottky and Frenkel pairs, nearly all in halides, and a like calculation of neutral oxygen vacancies was 0.8 eV off."}, "notes": ["Charges from +1 to −1 were calculated, in a supercell of 48 atoms whose images lie 10.8 Å apart. There, at one mean-value k-point, away from Γ, VASP relaxed eight defect structures with PBEsol, and then, with r²SCAN, the best at each charge that the defect held. A relaxation stops, often at its first step in the second functional, once it is predicted to gain under 4 meV more in the first or 8 meV in the second, and that gain is counted. One that runs out of steps may have up to 50 meV left. The size correction (after Kumagai and Oba) uses a static permittivity of 9.6 to 9.9 by axis.", "N₂ is taken as no richer than at 1000 K and 1 bar, and all else is at 0 K.", "Only the nearest neighbours are listed, so longer bonds may be left out.", "The remaining notes are on the crystal's structure and ground state.", "r²SCAN puts Cu's and Ag's filled d levels too high, so such a compound's gap is typically 0.6 to 1.1 eV too narrow, and can close."], "values": {"host_band_gap_eV": 2.16, "stable_charges": [0, -1], "transition_levels": [{"charges": "0/-1", "above_valence_band_eV": 0.07, "below_conduction_band_eV": 2.09, "kind": "shallow acceptor"}], "formation_energy_with_fermi_level_at_valence_band_top_eV": {"0": 2.98, "-1": 3.05}, "formation_energy_with_fermi_level_in_mid_gap_eV": 1.97, "growth_for_these_energies": {"favours_the_defect": "most", "chemical_potentials_from_elements_at_0_K_eV": {"N": -1.79, "Se": -0.7}, "in_equilibrium_with": ["the phases into which the crystal would decompose, in its place", "solid CuAlSe₂ from the Materials Project", "solid CuAlTe₂ from the Materials Project", "solid AlN from the Materials Project", "solid CuTe from our own calculations"]}}, "structure": {"cell": {"a": 8.228, "b": 8.225, "c": 7.037, "beta": 124.99}, "sites": [["Cu", "4a", 0, 0.1375, 0], ["Al", "4a", 0.0245, 0.3869, 0.499], ["Te", "4a", 0.1355, 0.1218, 0.7498], ["Se", "4a", 0.1385, 0.3758, 0.2491]], "relaxed_in": "r²SCAN", "starting_structure": "a calculated one from the Open Quantum Materials Database"}, "ground_state": {"method": "r²SCAN", "program": "our DFT code", "energy_above_hull_meV_per_atom": 16, "magnetic_order": "none"}, "notes_on_the_results": {"notes": ["Aligned by the mean electrostatic potential, HSE06's valence-band top lies 0.59 eV below r²SCAN's, and its conduction-band bottom 0.05 eV above r²SCAN's, whose gap is 1.52 eV with the supercell's settings. These values leave out spin–orbit coupling, which narrows the ground state's gap by 0.05 eV. Unless it is said below, a deep level stays put while those edges move, so its depth changes by that edge's shift.", "The level (0/−1) is shallow: no deeper state of its hole was found by a search that began in PBEsol, and a hydrogen-like model with a calculated band mass of 0.47 free-electron masses binds it by roughly 0.068 eV.", "At a charge of −1, it has 2 Al at 1.84 Å and 2 Cu at 2.00 Å, where Se had 2 Al at 2.43 Å and 2 Cu at 2.44 Å, and lies 0.3 Å off the site.", "These energies put the crystal 16 meV per atom above its competing phases of other formulas, which is within the functional's error, so it is taken as level with them, which narrows the chemical potentials' range or fixes them."]}, "run_times": {"this_property": ["Our DFT code, r²SCAN single point (8 atoms, 60 k-points): 10 s on 4 vCPUs (Intel Xeon).", "Our DFT code, HSE06 single point with band energies (8 atoms, 60 k-points, bands at 3 k-points): 89 s on 16 vCPUs (Intel Xeon).", "Our DFT code, r²SCAN single point with band energies (8 atoms, 100 k-points, bands at 4 k-points): 20 s on 4 vCPUs (Intel Xeon).", "Our DFT code, r²SCAN DFPT Γ-point phonons, permittivity and Born charges with their ground state (8 atoms, 75 k-points, 320-point k-mesh for the density and further k-points of its own for the field's response): 83 s on 16 vCPUs (AMD EPYC).", "pydefect, finite-size charge corrections, 7 runs: 2 to 3 s each on 4 vCPUs (Intel Xeon), summing to 17 s.", "Its runs, timed or not, include those on the perfect crystal, and any on an element, but not those behind its hull of competing phases."]}}